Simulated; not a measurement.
{"formula": "NaAgHgBr4", "space_group": "Imma", "property": "Bader charges", "method": {"name": "r²SCAN+rVV10, with Bader's analysis of the density", "program": "our DFT code", "known_error": "In our tests on over 100 crystals, our DFT code's and VASP's mean charges of an element differed by 0.01 e in the median, and by about 0.3 e at most, in perchlorates, where our DFT code's match a calculation with all the electrons."}, "notes": ["Sites are numbered by element in the order of the structure's list, and are given only where an element's atoms differ by 0.05 e or more.", "A Bader charge is not an oxidation state: in a salt it's usually smaller, and in an alloy it also counts how the atoms share the space.", "Our own script averages the atoms' charges, and gives any maximum of the density on a bond between two like atoms of a non-metal or metalloid to those atoms.", "The values leave out spin–orbit coupling.", "The remaining notes are on the crystal's structure and ground state.", "r²SCAN+rVV10 puts Cu's and Ag's filled d levels too high, so such a compound's gap is typically 1 to 2 eV too narrow, and can close."], "values": {"mean_charges_e": {"Na": 0.87, "Ag": 0.55, "Hg": 0.72, "Br": -0.53}, "charges_of_unlike_sites_e": {"Br1": -0.5, "Br2": -0.57}, "mean_basin_volumes_Å3": {"Na": 9.2, "Ag": 19.8, "Hg": 27.0, "Br": 36.6}}, "structure": {"cell": {"a": 8.292, "b": 8.41, "c": 11.608}, "sites": [["Na", "4a", 0, 0, 0], ["Ag", "4c", 0.25, 0.25, 0.25], ["Hg", "4e", 0, 0.25, 0.6276], ["Br", "8h", 0, 0.0157, 0.2505], ["Br", "8i", 0.2403, 0.25, 0.0068]], "relaxed_in": "r²SCAN+rVV10", "starting_structure": "a calculated one from the Alexandria database"}, "ground_state": {"method": "r²SCAN+rVV10", "program": "our DFT code", "energy_above_hull_meV_per_atom": 31, "magnetic_order": "none"}, "run_times": {"this_property": ["Our DFT code, r²SCAN+rVV10 single point with Bader charges (14 atoms, 5×5×5 k-mesh): 17 s on 16 vCPUs (Intel Xeon)."]}}